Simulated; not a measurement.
{"formula": "CsHoBeS3", "space_group": "Cmcm", "property": "refractive index and optical absorption", "method": {"name": "r²SCAN+rVV10 by independent particles, moved to HSE06's gap, without excitons, local fields, phonons or spin–orbit coupling", "program": "our DFT code", "known_error": "We have no test with 4f electrons held in the core, and in our tests on 54 other crystals with direct gaps over 1.2 eV, it missed the refractive index measured below the gap by 3% on average."}, "notes": ["The 4f electrons of Ho are held in the core, so every transition from or to them is missing, and the real crystal can absorb light below these onsets.", "The onsets share the error of HSE06's gap. In our tests on six semiconductors with 4f electrons in the core, HSE06's gap was narrower than the measured one, mostly an edge of absorption, by 0.35 eV on average and by up to 0.6.", "Coordinates of k are in the reciprocal axes of the conventional cell.", "The remaining notes are on the crystal's structure and ground state.", "Ho is calculated as trivalent, with its 4f electrons held in the core, so their moment and levels are left out. Its PAW file is pslibrary's, regenerated with an added f projector that was set by agreement with VASP.", "The gap in r²SCAN+rVV10 is usually too narrow, but the 4f levels that are left out, above all Pr's and Tb's, can really lie inside a wide gap, and make the real one narrower still."], "structure": {"cell": {"a": 3.865, "b": 15.254, "c": 10.317}, "sites": [["Cs", "4c", 0, 0.2642, 0.25], ["Ho", "4a", 0, 0, 0], ["Be", "4c", 0, 0.5425, 0.25], ["S", "4c", 0, 0.956, 0.25], ["S", "8f", 0, 0.3877, 0.5762]], "relaxed_in": "r²SCAN+rVV10", "starting_structure": "a calculated one from the Open Quantum Materials Database"}, "values": {"refractive_index_at_long_wavelengths": 2.12, "electronic_permittivity": 4.51, "refractive_index_at_589_nm": 2.2, "refractive_index_at_589_nm_by_polarisation": {"along a": 2.24, "along b": 2.13, "along c": 2.23}, "birefringence_at_long_wavelengths": 0.087, "birefringence_at_589_nm": 0.107, "abbe_number": 20, "onset_of_direct_absorption_at_1_per_μm_eV": 3.61, "onset_above_band_gap_eV": 0.1, "onset_of_direct_absorption_at_10_per_μm_eV": 4.3, "direct_absorption_at_589_nm_per_μm": 0, "efficiency_of_an_ideal_solar_cell_0.5_μm_thick_by_direct_absorption_percent": 0.8}, "ground_state": {"method": "r²SCAN+rVV10", "program": "our DFT code", "energy_above_hull_meV_per_atom": 23, "magnetic_order_without_4f_moments": "none"}, "notes_on_the_results": {"notes": ["Every transition is moved up by 0.57 eV, which makes the least direct gap 3.59 eV, as in HSE06. The band gap in HSE06 is 3.51 eV, and without phonons nothing is absorbed between the two.", "The transition across r²SCAN+rVV10's least direct gap, at the zone-boundary point k = (0, 1, 0), is weak: its Kane energy 2|p|²/m is 0.81 eV, as a mean over polarisations (2.4 along a, 0.00 along b and 0.00 along c). The first transition at that point whose mean Kane energy is 1 eV or more lies 0.80 eV higher.", "Some polarisation reaches 1 per μm at 3.59 eV, and at 4.11 eV all of them do, a spread of 0.52 eV. By axis, it is first reached at 3.59 eV along a, 4.11 eV along b and 3.89 eV along c.", "Up to 11 eV, the mean ε₂, smoothed by 0.1 eV, has peaks of 5.1 at 5.4 eV and 7.7 at 7.6 eV."]}, "run_times": {"this_property": ["Our DFT code, HSE06 single point with band energies (12 atoms, 48 k-points, bands at 2 k-points): 91 s on 16 vCPUs (Intel Xeon).", "Our DFT code, r²SCAN+rVV10 single point with independent-particle optics (12 atoms, 81 k-points, 106 bands, k·p interpolation between the k-points): 60 s on 4 vCPUs (Intel Xeon).", "Our DFT code, r²SCAN+rVV10 single point with independent-particle optics (12 atoms, 81 k-points, 1 k-point for the optics, 35 empty bands): 28 s on 4 vCPUs (Intel Xeon).", "Together these used 30 vCPU-minutes."]}}